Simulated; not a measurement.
{"conductor": "Ru (hcp)", "grain_boundary": "asymmetric 86° boundary (8 -9 1 5)/(4 -3 -1 -15)", "guest": "O", "series": ["One O atom in each repeat of the asymmetric 86° boundary (8 -9 1 5)/(4 -3 -1 -15) of Ru (hcp)"], "method_of_the_energies": "Plane-wave PAW DFT in our DFT code, at 0 K, without vibrations or spin–orbit coupling. The periodic cell has 234 atoms, and two boundaries about 16 Å apart, which an inversion makes alike. r²SCAN relaxed its atoms (to 0.015 eV/Å, on a coarser mesh, and without the program's test for saddles) and its third vector. The energies are single points on a mesh of 20 k-points in the whole zone, in a single layer along the normal, with a Gaussian smearing of 0.15 eV extrapolated to none, and with the search for lower electronic states on. Those in PBEsol and RPBE are on r²SCAN's structures, scaled evenly to each method's own bulk volume. The plane waves fade out smoothly around 540 eV in r²SCAN, 510 eV in PBEsol and 510 eV in RPBE. The segregation energy is the cost of moving the guest to the boundary from the perfect crystal, so a negative one favours the boundary. In the perfect crystal the guest has the lowest of 3 forms that r²SCAN relaxed, in holes that a learned potential proposed or in an atom's place. That cell is fixed, and has 144 sites and 66 k-points. Any of the host's atoms that are gained or lost count at the bulk's energy. The clean boundary has the same cutoffs and k-points.", "method_of_the_resistance": "Landauer transmission at zero bias between two semi-infinite perfect crystals, from plane-wave PAW DFT in our DFT code, in r²SCAN, PBEsol and LAK (the meta-GGA of Lebeda, Aschebrock and Kümmel), all on one structure. The junction's potential comes from a slab of 350 atoms, with about 15 Å or more of each crystal, k-points that span 38 Å or more, a Gaussian smearing of 0.1 eV and no search for lower electronic states. Each crystal's potential comes from a bulk run of its own. The plane waves fade out smoothly around 540 eV in r²SCAN, 510 eV in PBEsol and 570 eV in LAK. The conductance per area, G, is averaged over the electrons' energies at 300 K, with the atoms at rest, and is summed over 52 inequivalent k-points in r²SCAN, on a fixed mesh of 10×10. With G₁ and G₂ the perfect crystals' ballistic conductances, the specific resistance is 1/G − (1/G₁ + 1/G₂)/2, a formula that takes the arriving electrons' directions to be randomised. 1 fΩ m² is 10⁻¹⁵ Ω m². The junction is one boundary of the periodic cell, cut midway to the next on each side, and not relaxed again. The program's second, refined self-consistent run was left out.", "structure_found_by": "The clean boundary is the lowest that r²SCAN relaxed after a search on learned potentials. The learned potential PET-MAD relaxed one O atom in each of 161 of the boundary's holes, which gave 143 unlike sites that lie within 4 Å of its plane and beside a disturbed atom. This series takes that potential's three lowest, and others spread evenly over its ranks. This one was number 120 from the lowest, and r²SCAN relaxed it, with no annealing. The guests repeat with the cell.", "tests": "For three lone O and C atoms at such boundaries in Ru and Cu, finer meshes at the boundary changed the segregation energy by at most 0.025 eV (2.5%). A finer sum over k-points, with 15 Å of each crystal in place of 11, changed the added resistance by at most 3% of itself. Thicker grains weren't tested with a guest. Without one, grains about 1.7 times as thick changed the resistance by 7% in MoSi2, by 4% in Cu and by under 2% in seven other conductors. On 15 ordered grain boundaries in 11 conductors, 25 Å of each crystal in the slab changed the resistance by at most 0.5%. As a second code, SIESTA with TBtrans repeated 21 of our smaller general boundaries and faults in PBEsol, on the same structures and by the same formula. Of those, 9 had guests, and all were drawn at random. Our DFT code's whole resistance differed from SIESTA's by a median 0.9%, and by at most 19%.", "lab_check": "We found no usable measurement of what a known amount of an impurity adds to a boundary's resistance. On elemental metals' clean boundaries this method missed its lab check, as in earlier studies, since real polycrystals resisted up to several times as much. These energies haven't been compared with measurements.", "geometry": {"chosen": "At random, from the boundaries with unlike planes on the two sides that fit a small periodic cell, are turned by over 15° and lie over 10° from a symmetric one. It stands for a general boundary, but isn't a draw from a real film's.", "lower grain": {"plane": "(8 -9 1 5)", "along_x": "[0 -1 1 -2]"}, "upper grain": {"plane": "(4 -3 -1 -15)", "along_x": "[-2 -5 7 0]"}, "disorientation_deg": 86, "that_smallest_equivalent_rotation's_axis_from_the_boundary's_normal_deg": 52, "largest_strain_of_either_grain_in_the_plane_percent": 0.14, "r²SCAN_lattice_constants_A": [2.704, 2.704, 4.262]}, "doubts": ["Some of these results are doubtful; see the notes after them."], "guests_per_nm2": 0.97, "segregation_energy_eV": {"r²SCAN": -0.58, "PBEsol": -0.55, "RPBE": -0.55}, "resistance": {"r²SCAN": {"specific_resistance_fOhm_m2": 0.854, "conductance_per_fOhm_m2": 0.6831, "perfect_crystal's_ballistic_conductance_per_fOhm_m2": {"lower grain": 1.53, "upper grain": 1.76}, "percent_of_channels_reflected": {"lower grain": 55.5, "upper grain": 61.2}, "percent_that_must_reflect_for_want_of_a_channel_at_the_same_wavevector_of_this_cell": {"lower grain": 0.0, "upper grain": 13.0}, "change_in_the_resistance_on_every_other_k_point_percent": 0.8}, "PBEsol": {"specific_resistance_fOhm_m2": 0.855, "conductance_per_fOhm_m2": 0.6815, "perfect_crystal's_ballistic_conductance_per_fOhm_m2": {"lower grain": 1.53, "upper grain": 1.75}, "percent_of_channels_reflected": {"lower grain": 55.4, "upper grain": 61.1}, "percent_that_must_reflect_for_want_of_a_channel_at_the_same_wavevector_of_this_cell": {"lower grain": 0.0, "upper grain": 13.0}, "change_in_the_resistance_on_every_other_k_point_percent": 0.5}, "LAK": {"specific_resistance_fOhm_m2": 0.862, "conductance_per_fOhm_m2": 0.6802, "perfect_crystal's_ballistic_conductance_per_fOhm_m2": {"lower grain": 1.54, "upper grain": 1.77}, "percent_of_channels_reflected": {"lower grain": 55.7, "upper grain": 61.5}, "percent_that_must_reflect_for_want_of_a_channel_at_the_same_wavevector_of_this_cell": {"lower grain": 0.0, "upper grain": 13.0}, "change_in_the_resistance_on_every_other_k_point_percent": 0.8}}, "its_range_across_methods_as_percent_of_their_mean": 0.9, "resistivity_that_one_such_boundary_across_a_line_every_10_nm_would_add_uOhm_cm": {"r²SCAN": 8.54, "PBEsol": 8.55, "LAK": 8.62}, "the_clean_boundary": {"r²SCAN_energy_J_m2": 2.27, "specific_resistance_fOhm_m2": {"r²SCAN": 0.814, "PBEsol": 0.816, "LAK": 0.822}}, "added_resistance": {"fOhm_m2": {"r²SCAN": 0.04, "PBEsol": 0.039, "LAK": 0.04}, "as_percent_of_the_clean": {"r²SCAN": 4.9, "PBEsol": 4.8, "LAK": 4.9}, "agreement": "Every method has the resistance rise.", "fOhm_m2_on_every_other_k_point": {"r²SCAN": 0.041, "PBEsol": 0.039, "LAK": 0.04}}, "the_boundary": {"about": "In r²SCAN, against the perfect crystal with as many atoms. An atom is disturbed if its dozen or so nearest neighbours lie, as a root mean square, over 0.26 Å from their places on either side. Those counts, the distances and the holes are of the host's atoms alone. A guest's neighbours reach to 1.25 times its shortest bond to another element, allowing for the atoms' sizes.", "guests": [{"height_over_the_boundary's_plane_A": 2.3, "neighbours_A": [["Ru", 1.94], ["Ru", 1.95], ["Ru", 1.95], ["Ru", 1.99]], "Voronoi_volume_A3": 10.4, "Bader_charge_e": -0.99}], "the_guest_in_the_bulk": {"sort": "an added atom", "neighbours_A": [["Ru", 1.88], ["Ru", 1.91], ["Ru", 1.91], ["Ru", 1.91]], "Voronoi_volume_A3": 9.9, "Bader_charge_e": -0.98}, "farthest_that_a_host_atom_moved_A": 1.29, "with_the_guests": {"repeat's_area_A2": 103.6, "excess_volume_A3_per_A2": 0.43, "disturbed_atoms_per_nm2": 43.5, "thickness_of_their_layer_A": 8.1, "change_in_pairs_within_3.24_A_per_nm2": {"Ru–Ru": -29.0}, "shortest_distances_A": {"Ru–Ru": {"here": 2.38, "in_the_bulk": 2.64}}, "roomiest_hole's_distance_to_its_atoms_A": {"here": 2.25, "in_the_bulk": 1.89}}, "clean": {"repeat's_area_A2": 103.6, "excess_volume_A3_per_A2": 0.33, "disturbed_atoms_per_nm2": 38.6, "thickness_of_their_layer_A": 6.7, "change_in_pairs_within_3.24_A_per_nm2": {"Ru–Ru": -19.3}, "shortest_distances_A": {"Ru–Ru": {"here": 2.38, "in_the_bulk": 2.64}}, "roomiest_hole's_distance_to_its_atoms_A": {"here": 2.19, "in_the_bulk": 1.89}}}, "structure": {"repeat_in_the_plane_A": [[9.7382, 0.0, 0.0], [0.3638, 10.6345, 0.0]], "lower_crystal": {"fills_the_heights_below_A": -0.13, "vectors_A": [[9.7382, 0.0, 0.0], [0.3638, 10.6345, 0.0], [1.1266, -2.4437, 0.2608]], "atoms_A": [["Ru", 5.617, 1.09, -0.022], ["Ru", 4.123, 0.629, 2.108]]}, "atoms_between_A": [["Ru", 5.616, 1.089, -0.021], ["Ru", 4.486, 9.545, 0.021], ["Ru", 7.106, 9.279, 0.241], ["Ru", 5.611, 7.101, 0.287], ["Ru", 8.236, 6.832, 0.508], ["Ru", 6.735, 4.659, 0.546], ["Ru", 9.358, 4.394, 0.766], ["Ru", 7.858, 2.219, 0.804], ["Ru", 0.749, 1.952, 1.019], ["Ru", 9.353, 10.404, 1.066], ["Ru", 2.237, 10.136, 1.28], ["Ru", 0.746, 7.96, 1.319], ["Ru", 3.365, 7.698, 1.546], ["Ru", 1.871, 5.521, 1.589], ["Ru", 4.496, 5.25, 1.807], ["Ru", 2.992, 3.08, 1.849], ["Ru", 5.615, 2.816, 2.055], ["Ru", 4.123, 0.63, 2.105], ["Ru", 6.744, 0.37, 2.312], ["Ru", 5.617, 8.823, 2.376], ["Ru", 8.231, 8.545, 2.577], ["Ru", 6.747, 6.368, 2.637], ["Ru", 9.363, 6.112, 2.842], ["Ru", 7.879, 3.937, 2.912], ["Ru", 0.752, 3.672, 3.107], ["Ru", 9.007, 1.494, 3.154], ["Ru", 1.878, 1.22, 3.343], ["Ru", 0.748, 9.685, 3.409], ["Ru", 3.373, 9.413, 3.619], ["Ru", 1.862, 7.244, 3.684], ["Ru", 4.495, 6.962, 3.866], ["Ru", 2.982, 4.781, 3.936], ["Ru", 5.606, 4.516, 4.168], ["Ru", 4.102, 2.344, 4.194], ["Ru", 6.727, 2.081, 4.4], ["Ru", 5.588, 10.539, 4.457], ["Ru", 8.212, 10.28, 4.647], ["Ru", 6.749, 8.088, 4.728], ["Ru", 9.388, 7.832, 4.95], ["Ru", 7.876, 5.648, 5.005], ["Ru", 0.763, 5.403, 5.239], ["Ru", 9.0, 3.247, 5.252], ["Ru", 0.386, 0.769, 5.421], ["Ru", 1.872, 2.941, 5.507], ["Ru", 2.983, 0.532, 5.769], ["Ru", 1.914, 8.958, 5.79], ["Ru", 3.026, 6.54, 5.962], ["Ru", 4.525, 8.679, 5.991], ["Ru", 5.621, 6.259, 6.228], ["Ru", 4.122, 4.03, 6.321], ["Ru", 6.783, 3.775, 6.51], ["Ru", 5.212, 1.655, 6.548], ["Ru", 7.86, 1.364, 6.62], ["Ru", 6.723, 9.837, 6.805], ["Ru", 9.331, 9.552, 6.878], ["Ru", 7.878, 7.357, 7.123], ["Ru", 0.784, 7.141, 7.279], ["Ru", 8.996, 4.949, 7.38], ["Ru", 1.881, 4.652, 7.493], ["Ru", 2.895, 2.127, 7.815], ["Ru", 0.28, 1.377, 7.932], ["Ru", 4.507, 10.422, 7.964], ["Ru", 3.078, 8.142, 8.067], ["Ru", 4.009, 5.732, 8.245], ["Ru", 5.704, 7.972, 8.419], ["Ru", 6.614, 5.421, 8.472], ["Ru", 5.228, 3.324, 8.665], ["Ru", 1.331, 9.767, 8.73], ["Ru", 6.589, 0.985, 8.746], ["Ru", 7.958, 3.136, 8.964], ["Ru", 8.102, 9.229, 9.031], ["Ru", 0.791, 3.407, 9.203], ["Ru", 0.342, 7.546, 9.749], ["Ru", 7.62, 6.971, 10.048], ["Ru", 4.374, 1.499, 10.067], ["Ru", 3.627, 9.574, 10.121], ["Ru", 1.84, 1.134, 10.15], ["Ru", 8.908, 0.575, 10.363], ["Ru", 2.239, 5.662, 10.373], ["Ru", 4.846, 6.317, 10.402], ["Ru", 9.331, 5.134, 10.638], ["Ru", 6.731, 10.523, 10.851], ["Ru", 6.669, 4.439, 10.906], ["Ru", 4.116, 3.929, 11.225], ["Ru", 1.433, 9.418, 11.257], ["O", 5.046, 9.744, 11.439], ["Ru", 1.536, 3.407, 11.527], ["Ru", 8.648, 8.823, 11.55], ["Ru", 8.556, 2.782, 11.701], ["Ru", 6.033, 8.091, 11.737], ["Ru", 3.315, 7.593, 12.002], ["Ru", 5.965, 2.186, 12.036], ["Ru", 0.746, 6.957, 12.223], ["Ru", 3.305, 1.574, 12.385], ["Ru", 7.864, 6.353, 12.535], ["Ru", 0.699, 0.99, 12.546], ["Ru", 5.231, 5.754, 12.83], ["Ru", 7.873, 0.403, 12.84], ["Ru", 2.623, 5.208, 12.98], ["Ru", 5.538, 10.429, 13.239], ["Ru", 9.719, 4.585, 13.239], ["Ru", 2.945, 9.863, 13.382], ["Ru", 7.105, 4.0, 13.533], ["Ru", 0.349, 9.221, 13.663], ["Ru", 4.479, 3.397, 13.805], ["Ru", 7.477, 8.604, 13.891], ["Ru", 1.836, 2.821, 14.109], ["Ru", 4.825, 8.017, 14.137], ["Ru", 8.971, 2.236, 14.363], ["Ru", 2.216, 7.424, 14.372], ["Ru", 9.351, 6.825, 14.608], ["Ru", 6.365, 1.64, 14.612], ["Ru", 6.724, 6.241, 14.896], ["Ru", 3.708, 1.034, 14.905], ["Ru", 1.094, 0.438, 15.141], ["Ru", 4.099, 5.64, 15.165], ["Ru", 1.475, 5.084, 15.391], ["Ru", 8.58, 10.47, 15.401]], "upper_crystal": {"fills_the_heights_above_A": 15.547, "vectors_A": [[-9.7382, 0.0, 0.0], [-0.3638, -10.6345, 0.0], [-2.6212, -0.5951, 0.2604]], "atoms_A": [["Ru", -1.146, 4.461, 15.7], ["Ru", -0.769, 2.219, 14.354]]}}, "notes_on_the_results": {"doubts": ["The host has changed its form, which the added resistance includes. With the guests taken out again, r²SCAN relaxes it to 0.55 eV a repeat above the clean form, where it has 0.804 fΩ m² against the clean form's 0.814."]}, "run_times": ["relaxations of the guest in the boundary's holes, on the learned potential PET-MAD (234 atoms): 521 s on 32 vCPUs (Intel Xeon).", "r²SCAN relaxation of the boundary with its guest, in our DFT code (234 atoms): 34 s on one H200.", "r²SCAN single points of the grains' perfect crystals, in our DFT code, 2 runs (2 atoms): 8 to 21 s each on one H200.", "r²SCAN relaxation of the clean boundary, in our DFT code (232 atoms): 12 s on one H200.", "relaxations of the guest in the perfect crystal's holes, on the learned potential PET-MAD (145 atoms): 95 s on 16 vCPUs (Intel Xeon).", "r²SCAN relaxation of the guest in the perfect crystal, in our DFT code, 3 runs (144 to 145 atoms): 184 to 344 s each on 16 vCPUs (AMD EPYC).", "r²SCAN single point of the perfect supercell, in our DFT code (144 atoms): 56 s on 16 vCPUs (AMD EPYC).", "r²SCAN single point of the guest in the perfect crystal, in our DFT code (145 atoms): 90 s on one H200.", "r²SCAN single point of the perfect supercell, in our DFT code (144 atoms): 72 s on one H200.", "PBEsol relaxation of the bulk, in our DFT code (2 atoms): 8 s on 16 vCPUs (AMD EPYC).", "PBEsol single point of the guest in the perfect crystal, in our DFT code (145 atoms): 56 s on one H200.", "PBEsol single point of the perfect supercell, in our DFT code (144 atoms): 40 s on one H200.", "RPBE relaxation of the bulk, in our DFT code (2 atoms): 9 s on 16 vCPUs (AMD EPYC).", "RPBE single point of the guest in the perfect crystal, in our DFT code (145 atoms): 57 s on one H200.", "RPBE single point of the perfect supercell, in our DFT code (144 atoms): 44 s on one H200.", "r²SCAN single point of the bicrystal with its guests, in our DFT code (234 atoms): 195 s on one H200.", "PBEsol single point of the bicrystal with its guests, in our DFT code (234 atoms): 86 s on one H200.", "PBEsol single points of the grains' perfect crystals, in our DFT code (2 atoms): 9 s on one H200.", "RPBE single point of the bicrystal with its guests, in our DFT code (234 atoms): 53 s on one H200.", "RPBE single points of the grains' perfect crystals, in our DFT code (2 atoms): 10 s on one H200.", "r²SCAN single point of the bicrystal, in our DFT code (232 atoms): 176 s on one H200.", "PBEsol single point of the bicrystal, in our DFT code (232 atoms): 81 s on one H200.", "RPBE single point of the bicrystal, in our DFT code (232 atoms): 50 s on one H200.", "r²SCAN transmission in our DFT code, 3 runs (349 to 350 atoms): 321 to 337 s each on one H200.", "PBEsol transmission in our DFT code, 2 runs (349 to 350 atoms): 302 to 308 s each on one H200.", "LAK transmission in our DFT code, 2 runs (349 to 350 atoms): 370 to 375 s each on one H200.", "r²SCAN relaxation of the boundary with its guests taken out again, in our DFT code (232 atoms): 37 s on one H200."]}